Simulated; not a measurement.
{"formula": "BaSrMnTe3", "space_group": "Cmcm", "property": "dielectric response", "method": {"name": "r²SCAN+rVV10 finite displacements for the vibrations and the Born charges, by forces and Berry phases, and PBEsol+U (U = 3.9 eV on Mn) perturbation theory for the electronic permittivity, at 0 K, in its magnetic order and averaged over that order's domains", "program": "dft", "known_error": "In our tests on magnetic insulators, nearly all with a U, PBEsol's electronic permittivity on its own structures was typically 17% above the measured one (17 crystals, whose mean errors ran from 5 to 40%), and in CrN, where it stood in as it does here, both permittivities were about 35% above those of one measured film."}, "notes": ["The indices and the reflectance, at normal incidence, hold well below the gap and above the vibrations, and the polarisability is by Clausius and Mossotti's relation. A single permittivity is a mean over directions, and the single index and the reflectance follow from the mean electronic permittivity. The principal indices are listed lowest first, and the birefringence is their spread.", "Tensors have x along a and y in the plane of a and b, and a Born tensor is that of the atom at its site's listed position, with a row for each direction of the field. An element's sites are numbered in the structure's order.", "The listed frequencies are harmonic, at Γ and transverse, with each degenerate set given once. Stability away from Γ wasn't calculated.", "The values leave out spin–orbit coupling.", "The remaining notes are on the crystal's structure and ground state.", "Without a U, the gap in r²SCAN+rVV10 of a compound with moments on an open d shell can be several times too narrow.", "With spin–orbit coupling a gap in r²SCAN+rVV10 is usually too narrow, so it needn't be nearer the real one than the gap without.", "r²SCAN+rVV10 can choose the wrong magnetic order, or give one to a crystal that really has none."], "caution": "Some of these results are doubtful; see the notes after them.", "structure": {"cell": {"a": 4.623, "b": 15.006, "c": 12.303}, "sites": [["Ba", "4c", 0, 0.2497, 0.25], ["Sr", "4a", 0, 0, 0], ["Mn", "4c", 0, 0.5342, 0.25], ["Te", "4c", 0, 0.9283, 0.25], ["Te", "8f", 0, 0.3557, 0.5755]], "relaxed_in": "r²SCAN+rVV10", "starting_structure": "a calculated one from the Open Quantum Materials Database"}, "values": {"static_permittivity": 11.9, "electronic_permittivity": 6.68, "ionic_permittivity": 5.19, "refractive_index": 2.58, "principal_refractive_indices": [2.54, 2.585, 2.627], "birefringence": 0.088, "reflectance_below_the_gap": 0.195, "electronic_polarisability_Å3_per_formula_unit": 33.3, "static_permittivity_tensor": [[11.7, 0, 0], [0, 10.7, 0], [0, 0, 13.2]], "electronic_permittivity_tensor": [[6.9, 0, 0], [0, 6.45, 0], [0, 0, 6.68]], "born_charges_e": [{"site": "Ba", "mean": 2.76, "tensor": [[2.88, 0, 0], [0, 3.03, 0], [0, 0, 2.38]]}, {"site": "Sr", "mean": 2.17, "tensor": [[2.3, 0, 0], [0, 1.69, 0.43], [0, 0.64, 2.52]]}, {"site": "Mn", "mean": 1.56, "tensor": [[1.82, 0, 0], [0, 1.25, 0], [0, 0, 1.6]]}, {"site": "Te1", "mean": -2.23, "tensor": [[-2.85, 0, 0], [0, -2.09, 0], [0, 0, -1.76]]}, {"site": "Te2", "mean": -2.13, "tensor": [[-2.07, 0, 0], [0, -1.94, 0.1], [0, 0.09, -2.37]]}], "infrared_active_frequencies_cm-1": [26, 71, 72, 75, 79, 84, 89, 107, 122, 124, 125, 149, 149, 155, 194, 197], "permittivity_that_each_adds": [0.81, 0.32, 0.0, 0.21, 0.22, 0.39, 0.7, 0.09, 0.86, 0.2, 0.32, 0.12, 0.39, 0.35, 0.11, 0.1], "other_optical_frequencies_cm-1": [33, 44, 46, 53, 70, 78, 85, 85, 96, 98, 107, 112, 112, 121, 154, 188, 200], "highest_polar_longitudinal_frequency_cm-1": 203}, "ground_state": {"method": "r²SCAN+rVV10", "program": "dft", "energy_above_hull_meV_per_atom": 28, "magnetic_order": "antiferromagnetic"}, "notes_on_the_results": {"notes": ["Those differ slightly, which adds to the error of any difference between the runs, and can by itself fail a check.", "Perturbation theory here doesn't take r²SCAN with spin, so the electronic permittivity is PBEsol+U's, on the same structure. HSE06 gave no electronic permittivity. The response to a field didn't converge with the k-points of our usual mesh, and no finer one was run. So PBEsol stood in for HSE06, with a U of 3.9 eV on Mn. In our tests PBEsol+U's value was 8 to 34% above HSE06's in seven magnets, and 81% in one with a narrow gap, so it doesn't compare well with another crystal's in HSE06.", "Of the 5.19 that the ions add to the mean permittivity, 0.86 comes from the vibration at 122 cm⁻¹ (kinetic energy 62% Sr and 34% Te), 0.81 from that at 26 cm⁻¹ (49% Te, 27% Ba and 21% Sr) and 0.70 from that at 89 cm⁻¹ (65% Ba and 28% Te). The polar vibrations' mean frequency, weighted by what each adds and taken over inverse squares, is 57 cm⁻¹.", "The lowest optical vibration's kinetic energy is 49% Te, 27% Ba and 21% Sr, and the highest one's 74% Mn and 24% Te.", "The structure's symmetry forbids piezoelectricity.", "A comparison in PBEsol, with a U of 3.9 eV on Mn, without dispersion forces, on the crystal relaxed again, gave no result. One of its runs stopped before its end. That relaxation, and any run in PBEsol with phonons or Berry phases, count in this record's times, but not in its values.", "A separate calculation in HSE06, on the structure that is given, and free to go on to a finer k-mesh, gave a mean electronic permittivity of 5.86.", "The remaining notes are on the crystal's structure and ground state.", "The ground state's band edges weren't searched for again with spin–orbit coupling, so its gap with that may be too wide."]}, "run_times": {"this_property": ["r²SCAN+rVV10 finite-difference Γ-point phonons with their ground state (24 atoms, 20 k-points, spin-polarised): 13 min on 16 vCPUs (Intel Xeon).", "r²SCAN+rVV10 single point with Berry-phase polarisation, 22 runs (24 atoms, 48 k-points, spin-polarised): 32 s to 2.8 min each on 16 vCPUs, summing to 43 min.", "HSE06 single point (24 atoms, 6 k-points, spin-polarised): 86 s on 16 vCPUs (Intel Xeon).", "HSE06 DFPT permittivity and Born charges with their ground state (24 atoms, 6 k-points, spin-polarised): 65 min on 32 vCPUs (Intel Xeon).", "PBEsol+U single point (24 atoms, 12 k-points, spin-polarised): 28 s on 4 vCPUs (AMD EPYC).", "PBEsol+U single point, 2 runs (24 atoms, 48 k-points, spin-polarised): 17 to 40 s each on 16 vCPUs.", "PBEsol+U single point with band energies, 4 runs (24 atoms, 48 k-points, spin-polarised): from 51 s to 89 s (both of those: bands at 26 k-points) on 16 vCPUs, summing to 4.7 min.", "PBEsol+U DFPT permittivity and Born charges with their ground state (24 atoms, 6 k-points, spin-polarised): 10 min on 16 vCPUs (Intel Xeon).", "PBEsol+U DFPT permittivity and Born charges with their ground state (24 atoms, 20 k-points, further k-points of its own for the field's response, spin-polarised): 7.6 min on 16 vCPUs (Intel Xeon).", "PBEsol+U relaxation (24 atoms, 12 k-points, spin-polarised, 7 steps): 33 s on 16 vCPUs (AMD EPYC).", "PBEsol+U DFPT Γ-point phonons, permittivity and Born charges with their ground state, unfinished (24 atoms, 20 k-points, spin-polarised): 75 min on 16 vCPUs (Intel Xeon).", "Together these used 76 vCPU-hours."]}}